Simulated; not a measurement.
{"formula": "MgIr4Zn2Sn", "space_group": "P4/mmm", "property": "Mössbauer parameters", "of": {"nucleus": "119Sn"}, "method": {"name": "r²SCAN", "program": "dft", "known_error": "In our tests its isomer shifts missed 27 measured ones by 0.12 mm/s on average, and its splittings were typically a quarter off, and too large for tin(II)."}, "notes": ["The parameters are for atoms at rest. Velocities are for the γ ray of 23.87 keV. The splitting has the sign of eQVzz, for the excited level's tabulated quadrupole moment Q of −132 mb (Stone, IAEA, INDC(NDS)-0833, 2021).", "The isomer shift is against CaSnO₃ or SnO₂, from the density at the nucleus by a straight line that is fitted to the measured shifts of 27 sites. How well it ranks similar crystals hasn't been tested.", "Spin–orbit coupling is left out, which can move the gradients at and beside Ir and Sn. In our tests it moved some heavy elements' by next to nothing, and Bi's in Bi₂Se₃ by over half."], "values": {"sites": {"Sn": {"isomer_shift_mm_per_s": 1.04, "quadrupole_splitting_mm_per_s": -0.13, "Vzz_1e21_V_per_m2": 1.54, "asymmetry": 0, "Vzz_axis": "along c"}}}, "structure": {"cell": {"a": 4.363, "c": 6.14}, "sites": [["Mg", "1a", 0, 0, 0], ["Ir", "4i", 0, 0.5, 0.2481], ["Zn", "1b", 0, 0, 0.5], ["Zn", "1c", 0.5, 0.5, 0], ["Sn", "1d", 0.5, 0.5, 0.5]], "relaxed_in": "r²SCAN", "starting_structure": "a calculated one from the Open Quantum Materials Database"}, "ground_state": {"method": "r²SCAN", "program": "dft", "energy_above_hull_meV_per_atom": 31, "magnetic_order": "none"}, "notes_on_the_results": {"notes": ["By Löwdin's projections, Sn's valence shell holds 1.35 s and 3.03 p electrons, of which the p orbital along the axis of Vzz holds 0.99 electrons, and the two across it 1.02 each on average. These counts move charge from anions to cations, so they compare only between sites with like neighbours, and to about 0.03 electron. In our tests an imbalance of under 0.2 electron followed the gradient poorly. In a few test crystals an s electron was worth about +3.6 mm/s of shift, and a p electron −0.4."]}, "run_times": {"this_property": ["r²SCAN single point with electric field gradients (8 atoms, 3,380 k-points): 13 s on 16 vCPUs (AMD EPYC).", "r²SCAN single point with electric field gradients (8 atoms, 1,694 k-points): 31 s on 4 vCPUs (AMD EPYC).", "r²SCAN single point (8 atoms, 720 k-points): 24 s on 4 vCPUs (AMD EPYC).", "Together these used 7.1 vCPU-minutes."]}}